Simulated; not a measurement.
{"formula": "Sn2O(C4O4)·H2O", "space_group": "C2/m", "property": "relaxed structure and formation energy", "method": {"name": "r²SCAN+rVV10", "program": "dft", "known_error": "On molecular and organic crystals with hydrogen in our tests, none with a Hubbard U, it put 14 formation energies 0.1 eV per atom below their measured enthalpies, and made volumes 5% too small, on average. Its competing phases and elements may have used any of our builds. Put on one zero, their energies agreed within 0.13 meV per atom in nine of ten, but about one magnetic run in fifty ended in another state."}, "notes": ["A learned potential took the relaxation's first steps, and DFT finished it. No distortion of lower symmetry was looked for, except any that an order of spins or orbitals brings, so the crystal may be unstable against one.", "The values with spin–orbit coupling rest on a further run, with no atom moved. All the others leave it out.", "The hull is built from a list of measured and predicted phases of these elements, in the same method. Most of those were relaxed by a learned potential and then loosely by DFT, which in a few left the potential's cell as it was.", "A label such as Sn1 counts that element's sites, in the structure's order.", "Our list of phases has no other structure of this formula, so none was compared.", "The gap in r²SCAN+rVV10 is typically 20 to 30% too narrow, by our tests."], "values": {"formation_energy_eV_per_atom": -0.89, "energy_above_hull_meV_per_atom": 324, "cohesive_energy_eV_per_atom": 5.14, "band_gap_eV": 2.32, "gap_is_direct": false, "least_direct_gap_eV": 2.39, "density_g_per_cm3": 3.71, "volume_Å3_per_atom": 12.24, "magnetic_order": "none", "formation_energy_with_spin_orbit_eV_per_atom": -0.886, "band_gap_with_spin_orbit_eV": 2.32, "least_direct_gap_with_spin_orbit_eV": 2.39, "dimensions_of_bonding": 2, "is_polar": false, "nearest_neighbours_Å": {"H–O": 0.99, "C–O": 1.25, "Sn–O": 2.07}, "neighbours": {"Sn1": "4 O (2 at 2.12 and 2 at 2.52 Å, the nearest two 77° apart) [SnO₄, with angles of 77, 88, 91 and 179°; 2 more O at 3.00 Å]", "Sn2": "4 O (1 at 2.07, 1 at 2.28 and 2 at 2.39 Å) [SnO₄, all to one side, with angles of 79, 80, 92 and 150°]", "H": "1 O at 0.99 Å, facing 1 O at 1.66 Å (O–H···O 172°)", "C1 and C2": "1 O at 1.25 Å and 2 C at 1.46 Å", "O1": "3 Sn (1 at 2.07 and 2 at 2.12 Å)", "O2": "2 H at 0.99 Å (109° apart) and 1 Sn at 2.28 Å", "O3 and O4": "1 C at 1.25 Å and 1 Sn at 2.39 to 2.52 Å (C–O–Sn 134 to 137°)"}, "shortest_distances_of_other_pairs_Å": {"Sn–Sn": 3.32}, "lowest_mixture_of_other_formulas": [{"formula": "SnO2", "space_group": "P4_2/mnm", "share_of_atoms": 0.429, "formation_energy_eV_per_atom": -1.953, "structure_is_from": "the Materials Project"}, {"formula": "C", "share_of_atoms": 0.25}, {"formula": "H2O", "space_group": "R-3", "share_of_atoms": 0.214, "formation_energy_eV_per_atom": -1.067, "structure_is_from": "the Materials Project"}, {"formula": "CO2", "space_group": "Pa-3", "share_of_atoms": 0.107, "formation_energy_eV_per_atom": -1.384, "structure_is_from": "the Materials Project"}], "energy_above_that_mixture_meV_per_atom": 324}, "structure": {"cell": {"a": 12.431, "b": 7.805, "c": 8.211, "beta": 120.61}, "sites": [["Sn", "4g", 0, 0.2129, 0], ["Sn", "4i", 0.3091, 0, 0.1587], ["H", "8j", 0.1193, 0.3966, 0.46], ["C", "8j", 0.1163, 0.0936, 0.4726], ["C", "8j", 0.1834, 0.0935, 0.6798], ["O", "4i", 0.1179, 0, 0.0463], ["O", "4i", 0.3448, 0, 0.4594], ["O", "8j", 0.0755, 0.2088, 0.3491], ["O", "8j", 0.2264, 0.2039, 0.8085]], "relaxed_in": "r²SCAN+rVV10", "before_relaxation": {"source": "a measured one from the Crystallography Open Database", "space_group": "C2/m", "cell": {"a": 12.738, "b": 7.9, "c": 8.349, "beta": 121.98}, "sites": [["Sn", "4g", 0, 0.2102, 0], ["Sn", "4i", 0.3044, 0, 0.1557], ["H", "8j", 0.1136, 0.404, 0.4619], ["C", "8j", 0.117, 0.0927, 0.4718], ["C", "8j", 0.1844, 0.0926, 0.6798], ["O", "4i", 0.1161, 0, 0.0478], ["O", "4i", 0.3476, 0, 0.46], ["O", "8j", 0.0772, 0.2068, 0.349], ["O", "8j", 0.2265, 0.2018, 0.8083]]}}, "measured": ["Measured at an unlisted temperature: a = 12.738 Å, b = 7.900 Å, c = 8.349 Å and β = 121.98° (Millet et al., Journal of Solid State Chemistry 173, 49, 2003; COD 1531899). The relaxed volume is 3.8% smaller. In the measured cell, the relaxed fractional coordinates put every atom but H within 0.06 Å of its measured place, and every H within 0.11 Å. A measured place of H is often rough, above all where it was found with X-rays, which hardly see H and put it too near the atom that it is bonded to."], "notes_on_the_results": {"notes": ["Through its 4 O, Sn1 shares an edge with 1 Sn, and corners with 2 Sn (Sn–O–Sn 128°). Through its 4 O, Sn2 shares corners with 2 Sn (Sn–O–Sn 128°). That count leaves out C.", "The strongest bonds, judged by their lengths, form layers, and the shortest contact between those is Sn–O at 2.97 Å.", "The formation energy is relative to grey Sn, H₂ molecules, graphite and O₂ molecules.", "No moments survive from a start with parallel spins.", "The band gap is indirect, from a point near k = (0.42, 0, 0.1) to the zone-boundary point k = (0.5, 0.5, 0). The least direct gap lies at a point near k = (0.33, 0, 0.11). Here k is in the reciprocal axes of the conventional cell."]}, "run_times": {"relaxation_and_ground_state": ["r²SCAN+rVV10 single point (28 atoms, 3×3×3 k-mesh, spin-polarised): 8 s on 16 vCPUs (AMD EPYC).", "r²SCAN+rVV10 single point (28 atoms, 24 k-points): 12 s on 4 vCPUs (AMD EPYC).", "r²SCAN+rVV10 relaxation, 2 runs (28 atoms): 13 s (5×5×5 k-mesh, 2 steps) and 19 s (3×3×3 k-mesh, 11 steps) on 16 vCPUs (AMD EPYC).", "r²SCAN+rVV10 single point with band energies, 3 runs (28 atoms, 3×3×3 k-mesh): from 8 s (bands at 27 k-points) to 11 s (bands at 68 k-points) on 16 vCPUs (AMD EPYC), summing to 28 s.", "r²SCAN+rVV10+SOC single point with band energies (28 atoms, 24 k-points, bands at 12 k-points): 19 s on 16 vCPUs (AMD EPYC).", "Together these used 24 vCPU-minutes."]}}